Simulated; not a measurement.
{"formula": "CaFe2Si2", "space_group": "I4/mmm", "property": "plasma frequency and Fermi velocity", "method": {"name": "r²SCAN", "program": "The DFT code and BoltzTraP2 26.3.1", "known_error": "In our tests on 28 metals, its plasma frequencies missed the measured ones by 13% in the median and were mostly too high, most of all in the magnets Fe and FeSn, at 1.7 and 2.6 times the measured."}, "notes": ["BoltzTraP2 interpolated the bands from 1014 irreducible k-points. The sums over the Fermi surface are at 300 K, without spin–orbit coupling, averaged over magnetic domains. The plasma frequency is Drude's, unscreened. All electrons are taken to have one mean free path λ, which isn't calculated. Correlations that make electrons heavier are left out.", "These are the figures of the magnetic order that is given, and can change much with that order.", "The remaining notes are on the crystal's structure and ground state.", "r²SCAN puts the magnetic metals Cr, Fe and Co too low in energy beside many of their compounds, so one that has been made can seem unstable, most of all where that element is among its competing phases.", "r²SCAN can give a metal moments that are too large, or that the real one lacks, and can choose the wrong order."], "caution": "The crystal's structure or ground state is in some doubt; see the notes after the results.", "values": {"plasma_frequency_eV": 2.09, "rms_fermi_velocity_1e5_m_per_s": 2.71, "resistivity_times_mean_free_path_1e-16_ohm_m2": 32.2, "lowest_plasma_frequency_eV": 1.74, "highest_plasma_frequency_eV": 2.24, "resistivity_times_mean_free_path_along_best_axis_1e-16_ohm_m2": 28.2, "resistivity_times_mean_free_path_along_worst_axis_1e-16_ohm_m2": 44.5}, "structure": {"cell": {"a": 3.896, "c": 10.415}, "sites": [["Ca", "2a", 0, 0, 0], ["Fe", "4d", 0, 0.5, 0.25], ["Si", "4e", 0, 0, 0.3796]], "relaxed_in": "r²SCAN", "starting_structure": "a calculated one from the Materials Project"}, "ground_state": {"method": "r²SCAN", "program": "dft", "energy_above_hull_meV_per_atom": 33, "magnetic_order": "antiferromagnetic"}, "notes_on_the_results": {"notes": ["The plasma frequency is 2.24 eV in the ab plane and 1.74 along c, with a root mean square of 2.09.", "The resistivity times λ is 28.2 × 10⁻¹⁶ Ω m² in the ab plane and 44.5 along c, with a harmonic mean of 32.2.", "The remaining notes are on the crystal's structure and ground state.", "In its magnetic order, a distortion strains the crystal by up to 1.4% and shifts atoms by up to 0.08 Å, which is averaged out in the structure that is given."]}, "run_times": {"this_property": ["r²SCAN single point with band energies, 6 runs (10 atoms, 1,152 k-points, spin-polarised): from 26 s to 67 s (both of those: bands at 320 k-points) on 16 vCPUs, summing to 3.8 min.", "BoltzTraP2, band interpolation and Boltzmann transport, 3 runs (10 atoms, 12 bands): from 5 s (134 irreducible k-points) to 10 s (1,014 irreducible k-points) on 4 vCPUs (AMD EPYC), summing to 20 s.", "Together these used 62 vCPU-minutes."]}}